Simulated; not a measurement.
{"formula": "CuBSeS", "space_group": "Cc", "property": "point defect", "of": {"defect": "Si on B's site"}, "method": {"name": "HSE06 supercell at one k-point, with the atoms held where r²SCAN left them after a search in PBEsol, and corrected for its size", "program": "VASP 6.6.1, with our DFT code for the band gap and the permittivities, and pydefect 0.10.1 for the correction"}, "notes": ["Charges from +1 to −1 were calculated, in a supercell of 64 atoms whose images lie 10.3 Å apart. There, at one mean-value k-point, away from Γ, VASP relaxed twelve defect structures with PBEsol, and then, with r²SCAN, the best at each charge that the defect held. A relaxation stops, often at its first step in the second functional, once it is predicted to gain under 4 meV more in the first or 8 meV in the second, and that gain is counted. One that runs out of steps may have up to 50 meV left. The size correction (after Kumagai and Oba) uses a static permittivity of 9.3 to 9.8 by axis.", "Only the nearest neighbours are listed, so longer bonds may be left out.", "The remaining notes are on the crystal's structure and ground state.", "r²SCAN puts Cu's and Ag's filled d levels too high, so such a compound's gap is typically 0.6 to 1.1 eV too narrow, and can close."], "values": {"host_band_gap_eV": 2.37, "stable_charges": [1, -1], "transition_levels": [{"charges": "+1/-1", "above_valence_band_eV": 1.9, "below_conduction_band_eV": 0.48}]}, "structure": {"cell": {"a": 7.272, "b": 7.272, "c": 5.846, "beta": 127.08}, "sites": [["Cu", "4a", 0, 0.137, 0], ["B", "4a", 0.0228, 0.385, 0.5011], ["Se", "4a", 0.165, 0.1479, 0.7502], ["S", "4a", 0.1161, 0.4019, 0.2516]], "relaxed_in": "r²SCAN", "starting_structure": "a calculated one from the Open Quantum Materials Database"}, "ground_state": {"method": "r²SCAN", "program": "our DFT code", "energy_above_hull_meV_per_atom": 35, "magnetic_order": "none"}, "notes_on_the_results": {"notes": ["VASP then ran HSE06 on three of the defect's structures and on the perfect cell, with the atoms held. Those are the states that were stable in r²SCAN or might become so, and the hybrid hasn't tested any other charge. The valence-band top is the perfect cell's highest level, moved by r²SCAN's step from its k-point to the true top, and the gap of 2.4 eV is HSE06's by our DFT code.", "As the Fermi level rises through the gap, the defect's charge goes from +1 to −1. (+1/−1) lies 1.90 eV above the valence-band top and 0.48 eV below the conduction-band bottom. It takes more than one electron at once (negative U), and there the charge 0 lies 0.17 eV higher.", "Counting from the valence-band top, the study from r²SCAN's energies, in the same gap, has (+1/−1) at 1.89 eV.", "At a charge of +1, it has 2 S at 2.14 Å and 2 Se at 2.27 Å, where B had 2 S at 1.95 Å and 2 Se at 2.09 Å. At a charge of −1, it has 2 S at 2.22 Å, 1 Se at 2.35 Å and 2 Cu at 2.40 to 2.49 Å, where B had 2 S at 1.95 Å and 2 Se at 2.09 Å (of which 1 Se is now 3.36 Å away), and lies 1.3 Å off the site."], "on_the_method": {"known_error": "Twenty donors' levels were 0.13 eV from measured ones on average, but the eight deeper than 0.1 eV were 0.3 off and the worst 1.2."}}, "run_times": {"this_property": ["Our DFT code, r²SCAN single point (8 atoms, 75 k-points): 12 s on 4 vCPUs (AMD EPYC).", "Our DFT code, HSE06 single point with band energies (8 atoms, 75 k-points, bands at 2 k-points): 49 s on 16 vCPUs (AMD EPYC).", "Our DFT code, r²SCAN single point with band energies (8 atoms, 150 k-points, bands at 4 k-points): 15 s on 4 vCPUs (AMD EPYC).", "Our DFT code, r²SCAN DFPT Γ-point phonons, permittivity and Born charges with their ground state (8 atoms, 120 k-points, further k-points of its own for the field's response): 44 s on 16 vCPUs (AMD EPYC).", "pydefect, finite-size charge corrections, 20 runs: 2 to 3 s each on 4 vCPUs, summing to 46 s.", "Its runs, timed or not, include those on the perfect crystal, and the semilocal search for the defect's structures."]}}